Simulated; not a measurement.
{"formula": "Mg5PdPb", "space_group": "P4/mmm", "property": "relaxed structure and formation energy", "method": {"name": "r²SCAN", "program": "dft", "known_error": "On alloys and other crystals with few anions or none in our tests, it missed measured formation enthalpies by 0.05 eV per atom and volumes by 1.5% on average. Its competing phases and elements may have used any of our builds. Put on one zero, their energies agreed within 0.13 meV per atom in nine of ten, but about one magnetic run in fifty ended in another state."}, "notes": ["A learned potential took the relaxation's first steps, and DFT finished it. No distortion of lower symmetry was looked for, except any that an order of spins or orbitals brings, so the crystal may be unstable against one.", "The values with spin–orbit coupling rest on a further run, with no atom moved. All the others leave it out.", "The hull is built from a list of measured and predicted phases of these elements, in the same method. Most of those were relaxed by a learned potential and then loosely by DFT, which in a few left the potential's cell as it was.", "In our tests the cohesive energies of 22 transition metals missed by 0.4 eV per atom on average, and a compound carries its elements' errors in proportion.", "Without spin–orbit coupling, which lowers free atoms of Tl, Pb, Bi and Po, the cohesive energy is too high.", "The states at the Fermi level are averaged over about 0.1 eV.", "A label such as Mg1 counts that element's sites, in the structure's order.", "The formation energy is relative to hcp Mg, fcc Pd (ferromagnetic in r²SCAN, unlike the real metal; the moments lower that metal by about 10 meV per Pd atom) and fcc Pb.", "Our list of phases has no other structure of this formula, so none was compared."], "structure": {"cell": {"a": 4.576, "c": 7.229}, "sites": [["Mg", "1a", 0, 0, 0], ["Mg", "4i", 0, 0.5, 0.2995], ["Pd", "1b", 0, 0, 0.5], ["Pb", "1c", 0.5, 0.5, 0]], "relaxed_in": "r²SCAN", "before_relaxation": {"source": "a calculated one from the Alexandria database", "space_group": "P4/mmm", "cell": {"a": 4.567, "c": 7.417}, "sites": [["Mg", "1a", 0, 0, 0], ["Mg", "4i", 0, 0.5, 0.3009], ["Pd", "1b", 0, 0, 0.5], ["Pb", "1c", 0.5, 0.5, 0]]}}, "values": {"formation_energy_eV_per_atom": -0.306, "energy_above_hull_meV_per_atom": 8, "cohesive_energy_eV_per_atom": 2.52, "band_gap_eV": 0.0, "states_at_fermi_level_per_eV_per_atom": 0.25, "unenhanced_sommerfeld_coefficient_mJ_per_K2_per_mol_of_atoms": 0.59, "density_g_per_cm3": 4.77, "volume_Å3_per_atom": 21.63, "magnetic_order": "none", "formation_energy_with_spin_orbit_eV_per_atom": -0.307, "band_gap_with_spin_orbit_eV": 0.0, "states_at_fermi_level_with_spin_orbit_per_eV_per_atom": 0.25, "dimensions_of_bonding": 3, "is_polar": false, "nearest_neighbours_Å": {"Mg–Pd": 2.71, "Mg–Mg": 2.9, "Mg–Pb": 3.15}, "neighbours": {"Mg1": "8 Mg at 3.15 Å and 4 Pb at 3.24 Å", "Mg2": "2 Pd at 2.71 Å, 7 Mg (1 at 2.90, 2 at 3.15 and 4 at 3.24 Å) and 2 Pb at 3.15 Å", "Pd": "8 Mg at 2.71 Å [cube]", "Pb": "12 Mg (8 at 3.15 and 4 at 3.24 Å) [cuboctahedron]"}, "lowest_mixture_of_other_formulas": [{"formula": "Mg2Pb", "space_group": "Fm-3m", "share_of_atoms": 0.429, "formation_energy_eV_per_atom": -0.173, "structure_is_from": "the Materials Project"}, {"formula": "Mg5Pd2", "space_group": "P6_3/mmc", "share_of_atoms": 0.294, "formation_energy_eV_per_atom": -0.468, "structure_is_from": "the Materials Project"}, {"formula": "Mg26Pd7", "space_group": "Fm-3", "share_of_atoms": 0.277, "formation_energy_eV_per_atom": -0.366, "structure_is_by_analogy": true}], "energy_above_that_mixture_meV_per_atom": 8}, "notes_on_the_results": {"notes": ["The relaxed crystal is itself among the listed phases, one from Alexandria.", "No moments survive from a start with parallel spins."]}, "run_times": {"relaxation_and_ground_state": ["The learned potential PET-MAD, first guess at the structure, which DFT may not use (7 atoms): 10 s on 4 vCPUs (Intel Xeon).", "r²SCAN single point, 4 runs (7 atoms): from 9 s (216 k-points, light settings) to 18 s (576 k-points) on 4 vCPUs (Intel Xeon), summing to 54 s.", "r²SCAN relaxation (7 atoms, 256 k-points, 4 steps): 21 s on 4 vCPUs (Intel Xeon).", "r²SCAN single point with band energies (7 atoms, 294 k-points, bands at 157 k-points): 19 s on 4 vCPUs (Intel Xeon).", "r²SCAN single point with density of states (7 atoms, 128 k-points, 1,024-point k-mesh for the density of states): 18 s on 4 vCPUs (Intel Xeon).", "r²SCAN+SOC single point with density of states (7 atoms, 128 k-points, 1,024-point k-mesh for the density of states): 20 s on 16 vCPUs (Intel Xeon).", "Together these used 13 vCPU-minutes."]}}